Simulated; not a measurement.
{"formula": "AgCuS", "space_group": "Pnma", "property": "elastic stiffness", "method": {"name": "r²SCAN, from the stresses under strains of about 1% with the atoms relaxed, at 0 K", "program": "dft", "known_error": "In our tests of r²SCAN on semiconductors and insulators without moments, the bulk modulus was typically 6% from the measured one (167 crystals), and the shear modulus 4%, mostly too high (57)."}, "notes": ["The constants are the independent ones, in Voigt's notation, with x along a and y in the plane of a and b.", "The first three moduli are a polycrystal's, as Hill's means of Reuss's and Voigt's bounds, and they give the sound speeds and the Debye temperature. The hydrostatic bulk modulus is a single crystal's, in the limit of zero pressure. The minimum conductivity is Cahill's estimate of what vibrations alone would carry in the same solid fully disordered, at high temperature, and isn't the crystal's.", "An elastically stable crystal can still have unstable vibrations.", "The remaining notes are on the crystal's structure and ground state.", "A measured crystal that otherwise matches it is reported with a distortion to a lower symmetry, which the calculated one lacks.", "r²SCAN puts Cu's and Ag's filled d levels too high, so such a compound's gap is typically 0.6 to 1.1 eV too narrow, and can close."], "values": {"bulk_modulus_GPa": 47.9, "shear_modulus_GPa": 17.9, "young_modulus_GPa": 47.9, "poisson_ratio": 0.33, "elastically_stable": true, "elastic_constants_GPa": {"C11": 51.5, "C12": 22.6, "C13": 17.5, "C22": 129, "C23": 64.3, "C33": 103, "C44": 20.7, "C55": 9.8, "C66": 11.1}, "density_g_per_cm3": 6.33, "hydrostatic_bulk_modulus_GPa": 41.2, "bulk_modulus_bounds_GPa": [41.2, 54.6], "shear_modulus_bounds_GPa": [15.7, 20.2], "universal_anisotropy_index": 1.8, "bulk_over_shear_modulus": 2.67, "young_moduli_along_x_y_z_GPa": [47.0, 85.6, 69.8], "linear_compressibilities_along_x_y_z_per_TPa": [16.6, 2.04, 5.63], "longitudinal_sound_speed_km_per_s": 3.37, "transverse_sound_speed_km_per_s": 1.68, "mean_sound_speed_km_per_s": 1.89, "debye_temperature_K": 215, "minimum_lattice_thermal_conductivity_W_per_m_K": 0.55}, "measured": ["Measured on AgCuS (stromeyerite, Cmcm): density 6.26 g/cm³.", "Measured on AgCuS (stromeyerite, Cmcm): density 6.26 g/cm³ (from X-ray cell).", "Measured on AgCuS (stromeyerite, Cmcm): density 6.33 g/cm³ (calculated from X-ray cell)."], "structure": {"cell": {"a": 8.156, "b": 3.98, "c": 6.577}, "sites": [["Ag", "4c", 0.0127, 0.25, 0.1787], ["Cu", "4c", 0.24, 0.25, 0.8015], ["S", "4c", 0.2268, 0.25, 0.4519]], "relaxed_in": "r²SCAN", "starting_structure": "a measured one from the Crystallography Open Database"}, "ground_state": {"method": "r²SCAN", "program": "dft", "energy_above_hull_meV_per_atom": 17, "magnetic_order": "none"}, "notes_on_the_results": {"notes": ["The remaining notes are on the crystal's structure and ground state.", "The crystal's relaxation began in space group Pmc2_1 with 12 atoms in the primitive cell, and ended within 0.03 Å of the higher symmetry of space group Pnma."]}, "run_times": {"this_property": ["r²SCAN relaxation in a fixed cell for the elastic constants, 7 runs (12 atoms, 240 k-points): from 10 s (1 step) to 30 s (5 steps) on 16 vCPUs (AMD EPYC), summing to 2.7 min.", "r²SCAN single point for the elastic constants (12 atoms, 240 k-points): 16 s on 4 vCPUs (AMD EPYC).", "Together these used 45 vCPU-minutes."]}}